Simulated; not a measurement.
{"formula": "LiCm(CO3)2", "space_group": "C2/c", "property": "band gap", "method": {"name": "HSE06, without phonons or spin–orbit coupling, but for the values that name the coupling", "program": "dft", "known_error": "We have no test on such magnets, and in our tests on four magnetic dioxides of actinides HSE06 missed the measured gap by 0.3 eV on average."}, "notes": ["The least direct gap is taken within one spin.", "That is with the moments along c, and is only an estimate, since a magnet's band edges may be other states in the two methods.", "Coordinates of k are in the reciprocal axes of the conventional cell.", "The remaining notes are on the crystal's structure and ground state.", "Nearly all the compounds of Cm from which the hull is built are copies of like elements' compounds, so a missing competing phase is likelier than usual.", "r²SCAN can choose the wrong magnetic order, or give one to a crystal that really has none."], "caution": "The crystal's structure or ground state is in some doubt; see the notes after the results.", "structure": {"cell": {"a": 9.976, "b": 7.76, "c": 6.783, "beta": 124.57}, "sites": [["Li", "4e", 0, 0.2455, 0.25], ["Cm", "4e", 0, 0.8042, 0.25], ["C", "8f", 0.2304, 0.4459, 0.6292], ["O", "8f", 0.1201, 0.3326, 0.5598], ["O", "8f", 0.1204, 0.0814, 0.1924], ["O", "8f", 0.2017, 0.4092, 0.022]], "relaxed_in": "r²SCAN", "starting_structure": "a guess, made by putting other elements into another crystal's structure, with its cell estimated from like compounds, by learned potentials and a fit to DFT's volumes"}, "values": {"band_gap_eV": 6.21, "gap_type": "between opposite spins", "valence_top_at": "zone-boundary point k = (1, 0, 0)", "conduction_bottom_at": "zone-boundary point k = (1, 0, 0)", "least_direct_gap_eV": 6.7, "least_direct_gap_at": "zone-boundary point k = (1, 0, 0)", "band_gap_with_spin_orbit_eV": 5.88}, "ground_state": {"method": "r²SCAN", "program": "dft", "energy_above_hull_meV_per_atom": 0, "band_gap_eV": 4.03, "band_gap_with_spin_orbit_eV": 3.7, "magnetic_order": "ferromagnetic", "kind_of_order_is_decided_in_this_method": false}, "notes_on_the_results": {"notes": ["The valence top is in the majority spin, and the conduction bottom in the other.", "The gap with spin–orbit coupling is HSE06's, less the 0.33 eV that the coupling takes from the gap in r²SCAN on this structure.", "The remaining notes are on the crystal's structure and ground state.", "The magnetic order is undecided, since the lowest states are too close to rank with confidence.", "The gap depends on the order: in r²SCAN and on the same k-points, another state, with opposed spins and no net moment, has a gap that is 0.21 eV wider."]}, "run_times": {"this_property": ["HSE06 single point with band energies (20 atoms, 3×3×3 k-mesh, bands at 5 k-points, spin-polarised): 97 s on 16 vCPUs (Intel Xeon)."]}}